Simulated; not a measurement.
{"formula": "AlTa3N4", "space_group": "Pm-3m", "property": "core-level shift in X-ray photoemission", "of": {"line": "Ta 4f", "reference": "tantalum, in space group 229"}, "method": {"name": "r²SCAN without spin–orbit coupling, with a core electron lifted to the Fermi level on one atom in a supercell of 64 atoms, and the valence electrons relaxed (ΔSCF). Our own script subtracts the reference crystal's result", "program": "VASP 6.6.1", "known_error": "In our tests on 43 lines of metals it missed the measured shifts by 0.3 eV on average, and Pd's and Pt's in intermetallics were about 0.6 too high."}, "notes": ["A positive shift is a higher binding energy than the reference's. The initial-state part is from the level's depth in the ground state, and the screening part is positive where the hole is screened less well than in the reference. Satellites, vibrations and surfaces are left out.", "The level's depth is from the crystal's own cell, and the screening part from two runs of the supercell with the same settings, with the hole and without. There the hole's atom is a species of its own, and the others may have softer PAW files.", "The reference was calculated at its measured structure."], "values": {"binding_energy_from_the_fermi_level_eV": 23.81, "binding_energy_shift_eV": 2.21, "initial_state_part_eV": 2.42, "screening_part_eV": -0.21, "counted_from": "the Fermi level", "reference_counted_from": "the Fermi level"}, "structure": {"cell": {"a": 4.356}, "sites": [["Al", "1a", 0, 0, 0], ["Ta", "3c", 0, 0.5, 0.5], ["N", "1b", 0.5, 0.5, 0.5], ["N", "3d", 0.5, 0, 0]], "relaxed_in": "r²SCAN", "starting_structure": "an ordered model of a disordered alloy, made by putting other elements into a structure from the Materials Project or the Crystallography Open Database and relaxing it with the learned potential PET-OMat"}, "ground_state": {"method": "r²SCAN", "program": "our DFT code", "energy_above_hull_meV_per_atom": 570, "magnetic_order": "none"}, "run_times": {"this_property": ["VASP, r²SCAN ground state with its core levels, 2 runs: 19 s (1 atom, 23×23×23 k-mesh) and 43 s (8 atoms, 1,024 k-points) on 16 vCPUs (AMD EPYC).", "VASP, r²SCAN ΔSCF core-level binding energy from a ground state and a core-hole run, 2 runs: 5.0 min (27 atoms, 4×4×4 k-mesh) and 11 min (64 atoms, 32 k-points) on 16 vCPUs.", "Together these used 4.6 vCPU-hours.", "Its runs, timed or not, include those on its reference."]}}